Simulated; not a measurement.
{"title": "Ti dissolved in NbC", "series": ["Guests in NbC, between the sites", "Guests in NbC, on the Nb site", "Ti in conducting carbides, between the sites", "Ti in conducting carbides, on a metal's site"], "method": "Plane-wave PAW DFT in our DFT code, in a neutral periodic cell of the ideal crystal, of fixed size, at 0 K, with no zero-point energy or spin–orbit coupling. The learned potential PET-OMat-S 1.0 proposed starting structures, and gives none of the values. r²SCAN relaxed them with quicker settings: a 2×2×2 k-mesh, a smearing of 0.2 eV, coarser grids, larger cores for a host's late metals, and plane waves that fade out around 390 eV. r²SCAN's energies are single points at those structures, on a 5×5×5 mesh (interpolated from a coarser one) with that cutoff at 390 eV and a search for lower electronic and magnetic states, and are extrapolated from a smearing of 0.1 eV to none. PBEsol, RPBE and optB86b-vdW gave single points on the coarse mesh, with spin only where r²SCAN has moments and with those structures stretched to each one's own lattice, and take r²SCAN's correction for the mesh.", "definitions": "A solution energy is that of putting one guest atom in the crystal, and is positive where that costs energy. The guest comes from hexagonal close-packed Ti. A removed host atom goes to a reservoir at either of two limits. Each is where the host meets that pure element (body-centred cubic Nb; diamond) or, if that comes first, where the other element's vacancies cost nothing. Each method has its own limits, which are named as in r²SCAN. These are outer bounds, which ignore antisites, the host's other compounds and any that the guest would form. A relaxation volume is by how much the defect would swell a free crystal, from the cell's pressure. The strain energy is roughly what that swelling would take off the solution energy, and hasn't been taken off. A route's highest saddle includes the making of any vacancy, and so is its activation energy in equilibrium, along its easiest direction. Routes and sites that aren't listed aren't compared, and may be lower.", "known_errors": "These solution energies haven't been checked against measurements. Interstitials' barriers in compounds haven't been checked against measurements. In compounds, activation energies were on average 51% off the measured ones, and 9 of 10 were too high. That misses our mark for the values. In tests, a final mesh 1.6 times as dense moved 9 solution energies by 0.03 eV on average (0.9% of their size, and 0.06 eV at most). Cells of twice the size moved 15 solution energies by 0.05 eV on average (1.4% of their size, and 0.19 eV at most). VASP in our DFT code's place moved 9 solution energies by 0.01 eV on average (0.3% of their size, and 0.03 eV at most).", "doubts": ["Some of these results are doubtful; see the notes after them."], "host": {"name": "NbC", "structure": "rock salt", "space_group": "Fm-3m (225)", "r²SCAN lattice constants, Å": [4.482, 4.482, 4.482], "r²SCAN bulk modulus, GPa": 311, "supercell": "128 sites, at least 12.68 Å from their images", "formation energy, eV per atom": {"r²SCAN": -0.69, "PBEsol": -0.63, "RPBE": -0.61, "optB86b-vdW": -0.65}, "r²SCAN mean Bader charges, e": {"Nb": 1.85, "C": -1.85}, "r²SCAN chemical potentials, in eV from the pure elements'": {"Nb-rich (where C vacancies cost nothing)": {"Nb": -1.32, "C": -0.06}, "C-rich": {"Nb": -1.38, "C": 0.0}}}, "sites": {"on the Nb site": {"solution energy, eV": {"against pure Nb": {"r²SCAN": -0.93, "PBEsol": -0.81, "RPBE": -0.78, "optB86b-vdW": -0.86}, "Nb-rich (where C vacancies cost nothing)": {"r²SCAN": -2.25, "optB86b-vdW": -2.03}, "C-rich": {"r²SCAN": -2.31, "optB86b-vdW": -2.16}}, "agreement": "r²SCAN, PBEsol, RPBE and optB86b-vdW put its value against pure Nb from -0.93 to -0.78 eV, a spread of 16% of r²SCAN's value.", "in r²SCAN": {"guest's nearest atoms' distances, Å": {"C": [2.2, 2.2, 2.21, 2.22, 2.22, 2.23]}, "guest's Bader charge, e": 1.77, "guest's Bader volume, Å³": 8.1, "guest's moment, μB": 0.0, "relaxation volume, Å³": -2.1, "those distances in the perfect crystal, Å": {"C": [2.24, 2.24, 2.24, 2.24, 2.24, 2.24]}, "guest's distance from the site, Å": 0.02, "largest move of a host atom, Å": 0.04, "strain energy of the fixed cell, eV": 0.0, "atoms around the guest (x y z from it, Å)": "C -2.20 0.01 0.01; C 0.01 -2.20 0.01; C 0.01 0.01 -2.21; C 0.01 0.01 2.22; C 0.01 2.22 0.01; C 2.23 0.01 0.01; Nb 2.23 0.03 2.23; Nb -2.20 -0.01 2.25; Nb 2.23 2.23 0.03; Nb -2.20 2.25 -0.01; Nb 0.03 2.23 2.23; Nb 0.00 -2.21 2.25; Nb 0.03 -2.23 -2.23; Nb -2.23 -2.23 0.03; Nb -2.23 0.03 -2.23; Nb 0.00 2.25 -2.22; Nb 2.26 -2.21 -0.01; Nb 2.26 -0.01 -2.21"}}, "added, as an interstitial": {"solution energy, eV": {"r²SCAN": 7.3, "PBEsol": 7.61, "RPBE": 7.35, "optB86b-vdW": 7.39}, "agreement": "r²SCAN, PBEsol, RPBE and optB86b-vdW put it from 7.30 to 7.61 eV, a spread of 4% of r²SCAN's value.", "in r²SCAN": {"form": "The guest lies off the sites, 1.91 Å from the nearest.", "guest's nearest atoms' distances, Å": {"C": [1.98, 1.98, 1.98, 1.98], "Nb": [2.39, 2.39, 2.39, 2.4]}, "guest's Bader charge, e": 1.23, "guest's Bader volume, Å³": 7.3, "guest's moment, μB": 0.0, "relaxation volume, Å³": 22.0, "atoms around the guest (x y z from it, Å)": "C -1.14 -1.14 -1.14; C -1.12 1.16 1.16; C 1.16 1.16 -1.12; C 1.16 -1.12 1.16; Nb 1.41 -1.36 -1.36; Nb -1.36 1.42 -1.36; Nb -1.36 -1.36 1.42; Nb 1.39 1.39 1.39", "strain energy of the fixed cell, eV": 0.32}}}, "compared": {"Nb-rich (where C vacancies cost nothing)": {"lowest of these sites": {"r²SCAN": "Nb site", "optB86b-vdW": "Nb site"}, "each route's highest saddle over the guest on its lowest site, eV": {"as an interstitial": {"r²SCAN": 10.35, "optB86b-vdW": 10.11}, "by Nb vacancies": {"r²SCAN": 8.1, "optB86b-vdW": 8.65}}, "lowest of these routes": {"r²SCAN": "by Nb vacancies", "optB86b-vdW": "by Nb vacancies"}}, "C-rich": {"lowest of these sites": {"r²SCAN": "Nb site", "optB86b-vdW": "Nb site"}, "each route's highest saddle over the guest on its lowest site, eV": {"as an interstitial": {"r²SCAN": 10.42, "optB86b-vdW": 10.24}, "by Nb vacancies": {"r²SCAN": 8.04, "optB86b-vdW": 8.53}}, "lowest of these routes": {"r²SCAN": "by Nb vacancies", "optB86b-vdW": "by Nb vacancies"}}}, "notes_on_the_results": {"doubts": ["In PBEsol and RPBE, unlike r²SCAN, this ideal crystal would gain by forming vacancies or its elements at any chemical potentials, so they have no values at the limits. In PBEsol that may come only from a slight distortion of the perfect supercell.", "The route as an interstitial has doubts, which its own record lists.", "The route by Nb vacancies has doubts, which its own record lists."]}, "run_times": ["r²SCAN relaxation of the perfect supercell, in our DFT code (128 atoms): 99 s on 16 vCPUs (AMD EPYC).", "r²SCAN single points at the full cutoff, on the fine mesh with a search for lower electronic states, and on the coarse mesh, in our DFT code (128 atoms): 658 s on 16 vCPUs (AMD EPYC).", "single points in PBEsol, RPBE, optB86b-vdW, in our DFT code (128 atoms): 96 s on 8 vCPUs (AMD EPYC).", "relaxations of a reference crystal or molecule in each functional, in our DFT code, 8 runs (1 to 8 atoms): 4 to 12 s each on 8 vCPUs (AMD EPYC).", "a search for single sites' forms with the learned potential PET-OMat-S 1.0, which only proposes structures (128 atoms): 87 s on 4 vCPUs (Intel Xeon).", "r²SCAN relaxations of one site, in our DFT code (128 atoms): 219 s on 8 vCPUs (AMD EPYC).", "r²SCAN single points at the full cutoff, on the fine mesh with a search for lower electronic states, and on the coarse mesh, in our DFT code, 3 runs (128 to 129 atoms): 27 to 43 s each on one H100.", "single points in PBEsol, RPBE, optB86b-vdW, in our DFT code, 2 runs (128 to 129 atoms): 14 s each on one H100.", "a search for forms and paths with the learned potential PET-OMat-S 1.0, which only proposes structures (129 atoms): 936 s on 8 vCPUs (AMD EPYC).", "a stretch of the search for the lowest path, which is many r²SCAN relaxations and elastic bands, in our DFT code (129 atoms): 92 s on one H100.", "single points in HSE06, in our DFT code (129 atoms): 56 s on one H100."]}